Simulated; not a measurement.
{"formula": "C14H10N6S4Zn", "space_group": "P2_12_12", "property": "point defect", "of": {"defect": "N vacancy", "site": ["N", "4c", 0.1107, 0.0511, 0.4029]}, "method": {"name": "DD-RSH-CAM supercell at one k-point, with the atoms held where r²SCAN+rVV10 left them after a search in PBEsol, and corrected for its size", "program": "VASP 6.6.1, with our DFT code for the band gap and the permittivities, and pydefect 0.10.1 for the correction", "known_error": "Seven anion vacancies' levels were 0.2 eV from measured ones on average."}, "notes": ["Only the nearest neighbours are listed, so longer bonds may be left out."], "caution": "Some of these results are doubtful; see the notes after them.", "values": {"host_band_gap_eV": 4.25, "stable_charges": [1, 0], "further_charges_may_be_stable": true, "transition_levels": [{"charges": "+1/0", "above_valence_band_eV": 2.79, "below_conduction_band_eV": 1.46}]}, "structure": {"cell": {"a": 12.85, "b": 12.652, "c": 5.391}, "sites": [["Zn", "2a", 0, 0, 0.1842], ["C", "4c", 0.0343, 0.3807, 0.132], ["C", "4c", 0.0365, 0.4551, 0.9413], ["C", "4c", 0.0817, 0.8233, 0.8363], ["C", "4c", 0.1022, 0.2967, 0.1247], ["C", "4c", 0.109, 0.4448, 0.7505], ["C", "4c", 0.17, 0.0547, 0.5684], ["C", "4c", 0.1766, 0.3604, 0.7536], ["N", "4c", 0.047, 0.8834, 0.9802], ["N", "4c", 0.1107, 0.0511, 0.4029], ["N", "4c", 0.1705, 0.2893, 0.9375], ["H", "4c", 0.0225, 0.6151, 0.2801], ["H", "4c", 0.1033, 0.2334, 0.2596], ["H", "4c", 0.1153, 0.5029, 0.6039], ["H", "4c", 0.217, 0.2228, 0.9279], ["H", "4c", 0.2362, 0.3465, 0.6144], ["S", "4c", 0.1294, 0.7381, 0.6433], ["S", "4c", 0.2468, 0.5581, 0.206]], "relaxed_in": "r²SCAN+rVV10", "starting_structure": "a measured one from the Crystallography Open Database"}, "ground_state": {"method": "r²SCAN+rVV10", "program": "our DFT code", "energy_above_hull_meV_per_atom": 227, "magnetic_order": "none"}, "notes_on_the_results": {"notes": ["Charges from +3 to −1 were calculated, in a supercell of 140 atoms whose images lie 10.8 Å apart. There, at one mean-value k-point, away from Γ, VASP relaxed ten defect structures with PBEsol, and then, with r²SCAN+rVV10, the best at each charge that the defect held. A relaxation stops, often at its first step in the second functional, once it is predicted to gain under 4 meV more in the first or 8 meV in the second, and that gain is counted. One that runs out of steps may have up to 50 meV left. The size correction (after Kumagai and Oba) uses a static permittivity of 5.1 to 5.4 by axis. Of two sites it is on the one that is lowest at a charge of +1, by 0.02 eV in PBEsol. Its other charges were started only there, and on another site its levels may differ.", "VASP then ran DD-RSH-CAM on three of the defect's structures and on the perfect cell, with the atoms held. Those are the states that were stable in r²SCAN or might become so, and the hybrid hasn't tested any other charge. The valence-band top is the perfect cell's highest level, moved by r²SCAN's step from its k-point to the true top, and the gap of 4.2 eV is DD-RSH-CAM's by our DFT code. DD-RSH-CAM's share of exact exchange falls from 100% at short range to 32% at long range, which is the inverse of the crystal's electronic permittivity, and is half way between at 0.4 Å.", "As the Fermi level rises through the gap, the defect's charge seems to go from +1 to 0. (+1/0) lies 2.79 eV above the valence-band top and 1.46 eV below the conduction-band bottom. No negative state was found to be stable in the gap (but no starting structure put a second electron into the first one's distortion).", "Counting from the valence-band top, the study from r²SCAN+rVV10's energies, in HSE06's gap of 2.6 eV, has (+1/0) at 1.10 eV. That puts (+1/0) 1.53 eV below HSE06's conduction-band bottom. That study's energy at a charge of 0 isn't plain r²SCAN's, whose self-interaction tends to spread a carrier. The trapped electron's energy is taken from its orbital, as calculated in the same structure without that carrier.", "At a charge of +1, one S atom nearby moves 1.4 Å towards the site, and then has 1 C at 1.51 Å. At a charge of 0, with one unpaired electron and 76% of the atoms' spin on one C, its nearest C (at first 1.17 Å away) moves about 0.8 Å inwards.", "At a charge of +1, DD-RSH-CAM leaves a force of 3.8 eV/Å, net of any in the perfect cell, on an atom, so that state might gain up to some tenths of an eV by relaxing. With self-interaction taken out, the study in r²SCAN traps an electron 1.53 eV from the conduction-band bottom, at a charge of 0. Methods can differ by half an eV or more on such a carrier, even on one structure.", "It didn't settle on every site, so a lower one may have been missed.", "The study in r²SCAN has these doubts, which the hybrid hasn't tested. A separate search, for the crystal's doping limits, found this defect lower, with a formation energy at the valence-band top of 3.20 eV at a charge of −1, though perhaps on another site. So a stable charge or a level may be missing or wrong here.", "The remaining notes are on the crystal's structure and ground state.", "In our tests on crystals of molecules, so narrow a gap in r²SCAN+rVV10 was typically 25 to 40% narrower than HSE06's, which may itself be too narrow."]}, "run_times": {"this_property": ["Our DFT code, r²SCAN DFPT permittivity and Born charges with their ground state (70 atoms, 24 k-points, further k-points of its own for the field's response): 94 s on 16 vCPUs (Intel Xeon).", "Our DFT code, RPA@r²SCAN dielectric matrix at one q-point with its ground state (70 atoms, 2 k-points, 3,656 empty bands, 100 eV screening cutoff): 12 min on 16 vCPUs (Intel Xeon).", "Our DFT code, DD-RSH-CAM single point (70 atoms, 8 k-points): 4.0 min on 32 vCPUs (Intel Xeon).", "Our DFT code, DD-RSH-CAM's screened stand-in single point with band energies (70 atoms, 8 k-points, bands at 1 k-point): 5.9 min on 32 vCPUs (Intel Xeon).", "Our DFT code, r²SCAN single point, 2 runs (70 atoms): 8 s (12 k-points) and 15 s (40 k-points) on 16 vCPUs (AMD EPYC).", "Our DFT code, r²SCAN single point with band energies, 3 runs (70 atoms): from 13 s (12 k-points, bands at 17 k-points) to 38 s (12 k-points, bands at 52 k-points) on 16 vCPUs (AMD EPYC), summing to 68 s.", "Our DFT code, HSE06 single point with band energies (70 atoms, 8 k-points, bands at 1 k-point): 3.1 min on 32 vCPUs (Intel Xeon).", "Our DFT code, r²SCAN DFPT Γ-point phonons, permittivity and Born charges with their ground state (70 atoms, 24 k-points, further k-points of its own for the field's response): 5.0 min on 16 vCPUs (AMD EPYC).", "pydefect, finite-size charge corrections, 16 runs: 2 to 9 s each on 4 vCPUs, summing to 49 s.", "Its runs, timed or not, include those on the perfect crystal, and the semilocal search for the defect's structures."]}}